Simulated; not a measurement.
{"formula": "Li2CuBrCl2", "space_group": "Cmc2_1", "property": "band gap", "method": {"name": "HSE06, without phonons or spin–orbit coupling, but for the values that name the coupling", "program": "dft"}, "notes": ["The remaining notes are on the crystal's structure and ground state.", "r²SCAN binds monovalent Cu in halides too weakly against divalent Cu and the metal, by 0.3 to 0.5 eV for each Cu atom in our tests against measurement. So it makes the real CuCl, CuBr and CuI unstable, and halides with less Cu too stable."], "values": {"band_gap_eV": 4.21, "gap_type": "direct", "valence_top_at": "Γ", "conduction_bottom_at": "Γ", "least_direct_gap_eV": 4.21, "band_gap_with_spin_orbit_eV": 4.18}, "structure": {"cell": {"a": 11.683, "b": 6.802, "c": 6.432}, "sites": [["Li", "8b", 0.1739, 0.1594, 0], ["Cu", "4a", 0, 0.3186, 0.48], ["Br", "4a", 0, 0.3367, 0.861], ["Cl", "8b", 0.1668, 0.165, 0.3681]], "relaxed_in": "r²SCAN", "starting_structure": "a calculated one from the Alexandria database"}, "ground_state": {"method": "r²SCAN", "program": "dft", "energy_above_hull_meV_per_atom": 40, "band_gap_eV": 2.81, "magnetic_order": "none"}, "notes_on_the_results": {"notes": ["The gap with spin–orbit coupling is HSE06's, less the 0.03 eV that the coupling takes from the gap in r²SCAN on this structure."], "on_the_method": {"known_error": "In our tests on ten ionic halides to which it gave 4 to 6 eV, HSE06 was 1.1 to 2.6 eV narrower than the measured band gap."}}, "run_times": {"this_property": ["HSE06 single point with band energies (12 atoms, 36 k-points, bands at 5 k-points): 20 s on 16 vCPUs (Intel Xeon).", "r²SCAN+SOC single point with band energies (12 atoms, 36 k-points, with a search for the band edges over many further k-points): 47 s on 16 vCPUs (Intel Xeon).", "Together these used 18 vCPU-minutes.", "Of these, the runs added for a study of the band edges with spin–orbit coupling (methods run: r²SCAN+SOC) used 13 vCPU-minutes.", "A calculation may also rest on runs that weren't added for it."]}}